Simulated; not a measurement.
{"film": "amorphous In–Ga–Zn oxide (In:Ga:Zn = 3:1:1)", "defect": "one added H", "method": "Plane-wave PAW DFT in VASP 6.6.1, with the potentials In_d, Ga_d_GW, Zn, O and H, at 450 eV, in a periodic amorphous cell of about 72 metal atoms, made self-consistent at the one k-point (¼, ¼, ¼). Each run begins with a rough one in PBEsol, which in a charged cell gives a BRMIX warning, as it starts from neutral atoms. Every run is a single point at a structure that r²SCAN relaxed in our DFT code, in a cell that a learned potential had quenched. A defect's structure is a minimum from a search about one site. It needn't be the lowest there, nor its charge the stable one. The cell has one defect for about 100 O, and a uniform background cancels any charge. Its O are matched to the perfect film's by the least movement, which also names any vacant site, and a distance from the defect is from the nearest of that site and its H. r²SCAN and LAK are meta-GGAs, and HSE06 is a screened hybrid. A shift is a core electron's binding energy, as XPS sees it, less its element's mean in the perfect cell. An initial-state shift has no hole, and is that of the depth of r²SCAN's 1s level, for the metals too. A shift with the hole comes from the cost in total energy of taking an electron from one atom's O 1s, In 3d, Ga 2p or Zn 2p shell and out of the cell, while the valence electrons relax, without spin, and the atoms and the other core electrons are held. That cost less the 1s level's depth is set against its mean over eight O, or two atoms of that metal, drawn at random from the perfect cell, and the difference is added to the initial-state shift. A defect's cell is aligned with the perfect one on the levels of the half of the atoms that lie furthest from the defect. The atoms described are any hydroxyl's O, the nearest metal to any H on metal and, where electrons are trapped, the nearby metal or pair of metals whose spheres gain most s electrons in r²SCAN. Beside an H, those must also match the metals that hold the electrons in our DFT code. If that leaves no O or no metal, the most changed one is added, which is that within 4 Å whose 1s level the defect moves most, up or down. In, Ga and Zn count as bonded to O within 2.65, 2.35 and 2.5 Å, and to H within 2.45, 2.2 and 2.25, and H to O within 1.3.", "film's_making": "The film is modelled by 8 cubic, periodic and stoichiometric cells of 168 atoms, with no surface and no hydrogen of their own. A learned potential cooled each from a melt, at 10 K/ps from 1,900 to 700 K, at no pressure. r²SCAN relaxed the cells to zero pressure, though a cube keeps a shear stress of about 1 GPa, and aged them: it put a vacancy (neutral, and +2) or a proton at each O, or a hydride beside each metal atom, relaxed, undid that and relaxed again, and kept any form that was over 0.04 eV lower with no O–O or metal–metal bond. A wider search can still find lower ones. A sputtered or ALD film isn't made so, and its structure may differ.", "known_errors": "An initial-state shift can have the wrong sign beside a defect: in our first 450 or so defects, r²SCAN's hole added 0.4 to 1.0 eV at a hydroxyl, and took 0.3 to 1.0 eV from a metal with trapped electrons, 0.2 ± 0.1 from a hydride's metal and 0.1 ± 0.2 from an O beside a vacancy. Beside a charged defect that was alone, with no free carriers, the shifts would be roughly 0.2 eV higher for each positive charge and lower for each negative one, which can be 100% of them, and that isn't added. The few drawn atoms leave the zero of the shifts with a hole unsure by about 0.04 eV, or 8% of a shift of 0.5 eV. In five defects' cells, a cutoff of 600 eV or four k-points moved r²SCAN's shifts by at most 0.01 eV, or 2% of their mean size. Between gases, such shifts were within about 5% of those of PySCF with all electrons, though each metal had only two or three gases. No larger cell was tried, and no second code has repeated a film.", "lab_check": "Against hydroxyls' measured O 1s shifts in eight crystalline hydroxides and oxyhydroxides, r²SCAN's were 14% (0.16 eV) off on average, mostly too small, which passes our bar of 25%. LAK's and HSE06's were 12% off. In amorphous InGaZnO₄, ZnGa₂O₄ and ZnAl₂O₄, seven separations of O 1s from a metal's line, less the same in that metal's own oxide, were 92% (0.23 eV) off in r²SCAN, which misses that bar, though the sources themselves scatter by 0.1 to 0.3 eV. The shifts of metal–metal bonds in GaSe and InSe had the right sign and were 33% too small, but are too few for a test. No shift at a vacancy or a hydride was checked.", "series": "XPS shifts: added H atoms in amorphous In–Ga–Zn oxide (In:Ga:Zn = 3:1:1)", "cell": {"name": "cell 7, site 113", "atoms_with_no_defect": "In42 Ga14 Zn14 O98", "side_Å": 12.91, "film's_density_g/cm³": 6.27}, "charge": "−1", "hydrogen_is": "a hydroxyl", "atoms_within_4_Å_of_the_defect_or_described_below,_by_their_numbers_in_this_cell,_xyz_in_Å": "H 168: 0.00 0.00 0.00; O 109: -0.45 0.86 -0.11; O 122: 0.88 -1.55 0.09; Ga 52: 1.50 -1.30 -1.63; O 102: -2.19 -1.40 0.00; Ga 54: -0.71 -2.53 0.45; O 121: 0.73 0.03 -2.58; In 14: -2.63 0.80 0.04; In 28: -0.35 1.81 -2.06; O 113: 2.83 0.68 1.30; In 36: 1.45 2.25 1.73; O 142: -1.24 -2.08 2.30; Zn 61: 0.27 -1.29 3.14; O 101: -2.65 0.73 2.07; O 155: -2.06 2.72 -0.85; Zn 62: -1.22 1.55 3.04; O 107: 0.59 3.44 -0.99; O 75: 3.36 -0.87 -1.59; Ga 48: 3.78 0.50 -0.28; Ga 55: -2.94 -1.89 -1.56; In 1: -0.71 3.85 0.59; O 129: 1.22 -2.99 -2.32", "about_this_form": ["Its H is bonded as at charge +1, and metals nearby trap the two further electrons. Except in Ga-rich films with no In, such forms nearly always lie over their site's form at +1 in HSE06, even with the Fermi level at the conduction edge."], "atoms": [{"line": "O 1s of atom 109", "is": "a hydroxyl's O", "neighbours_(and_how_many_O_each_metal_has)": "In at 2.17 Å (6 O), In at 2.18 Å (6 O); H at 0.979 Å", "from_the_defect_Å": 0.98, "in_the_perfect_film": "Zn at 1.93 Å (4 O), In at 2.03 Å (5 O), In at 2.08 Å (6 O)", "moved_from_there_Å": 2.31, "initial-state_shift_in_r²SCAN_eV": -0.21, "of_which_the_change_from_the_perfect_film_eV": 0.13, "shift_with_the_hole_eV": {"r²SCAN": 0.32, "LAK": 0.43, "HSE06": 0.3}}, {"line": "In 3d of atom 36", "is": "a metal with a share of the trapped electrons", "neighbours": "O at 2.13, 2.20 and 2.30 Å; nearest metal In at 2.93 Å", "from_the_defect_Å": 3.19, "in_the_perfect_film": "O at 2.03, 2.07, 2.15, 2.31 and 2.35 Å; nearest metal Ga at 3.04 Å", "moved_from_there_Å": 0.98, "s_electrons_gained_in_r²SCAN": 0.2, "initial-state_shift_in_r²SCAN_eV": 0.45, "of_which_the_change_from_the_perfect_film_eV": 0.14, "shift_with_the_hole_eV": {"r²SCAN": -0.11, "LAK": -0.11, "HSE06": -0.13}}], "other_atoms_within_4_Å": {"columns": "the atom (and its neighbours), its distance from the defect in Å, its initial-state shift in r²SCAN, and the change in that from the perfect film, in eV", "rows": ["O 122 (InGa2) 1.78 -0.12 0.22", "Ga 52 (4 O) 2.57 -0.10 -0.07", "O 102 (InGa2) 2.60 -0.16 -0.18", "Ga 54 (5 O) 2.66 0.02 0.12", "O 121 (InGaZn) 2.68 -0.34 -0.35", "In 14 (6 O, was 5 O) 2.75 0.00 -0.14", "In 28 (6 O, was 5 O) 2.77 -0.10 -0.48", "O 113 (In2Ga) 3.18 -0.09 0.03", "O 142 (InGaZn2, was InGaZn) 3.34 0.22 0.05", "Zn 61 (4 O) 3.41 0.40 0.08", "O 101 (InZn2) 3.44 -0.57 0.04", "O 155 (In4) 3.52 -0.27 -0.67", "Zn 62 (3 O, was 4 O) 3.63 0.43 0.92", "O 107 (In3, was In4) 3.63 -0.25 -0.67", "O 75 (In2Ga2) 3.82 0.51 -0.09", "Ga 48 (4 O) 3.82 0.06 -0.12", "Ga 55 (4 O) 3.82 0.03 -0.17", "In 1 (5 O, was 6 O) 3.96 0.19 0.42", "O 129 (In2Ga) 3.98 0.01 -0.05"]}, "initial-state_shifts_in_r²SCAN_of_the_cell's_97_O_other_than_a_hydroxyl's": {"mean_change_from_the_perfect_film_of_the_10_within_4_Å_eV": -0.17, "greatest_eV": {"here": 0.58, "at_the_same_sites_in_the_perfect_film": 0.7}, "number_over_+0.8_eV": {"here": 0, "at_the_same_sites_in_the_perfect_film": 0}}, "rough_addition_to_the_shifts_beside_the_defect_if_it_were_alone,_with_no_background_or_free_carriers,_as_a_point_charge_in_the_film's_calculated_static_permittivity_eV": -0.19, "mean_seconds_for_one_hole_on_16_vCPUs,_with_the_last_two_starting_from_r²SCAN's_orbitals": {"the start in PBEsol": 233, "r²SCAN": 418, "LAK": 500, "HSE06": 2307}, "run_times": ["r²SCAN ground state, with core levels and field gradients, in VASP, 2 runs (168 to 169 atoms): 403 to 625 s each on 16 vCPUs (AMD EPYC, Intel Xeon).", "single points with a core hole in r²SCAN, then LAK, then HSE06, in VASP, 2 runs (169 atoms): 3,349 to 3,573 s each on 16 vCPUs (AMD EPYC, Intel Xeon).", "LAK ground state, with core levels and field gradients, in VASP (169 atoms): 1,052 s on 16 vCPUs (AMD EPYC).", "HSE06 ground state, with core levels and field gradients, in VASP (169 atoms): 3,329 s on 16 vCPUs (AMD EPYC)."]}